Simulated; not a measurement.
{"formula": "MnNi2CuN", "space_group": "P4/mmm", "property": "plasma frequency and Fermi velocity", "method": {"name": "r²SCAN", "program": "The DFT code and BoltzTraP2 26.3.1", "known_error": "In our tests on 28 metals, its plasma frequencies missed the measured ones by 13% in the median and were mostly too high, most of all in the magnets Fe and FeSn, at 1.7 and 2.6 times the measured."}, "notes": ["BoltzTraP2 interpolated the bands from 1188 irreducible k-points. The sums over the Fermi surface are at 300 K, without spin–orbit coupling. The plasma frequency is Drude's, unscreened. All electrons are taken to have one mean free path λ, which isn't calculated. Correlations that make electrons heavier are left out.", "These are the figures of the magnetic order that is given, and can change much with that order.", "The remaining notes are on the crystal's structure and ground state.", "r²SCAN can give a metal moments that are too large, or that the real one lacks, and can choose the wrong order."], "values": {"plasma_frequency_eV": 2.28, "rms_fermi_velocity_1e5_m_per_s": 2.45, "resistivity_times_mean_free_path_1e-16_ohm_m2": 26.4, "lowest_plasma_frequency_eV": 2.19, "highest_plasma_frequency_eV": 2.33, "resistivity_times_mean_free_path_along_best_axis_1e-16_ohm_m2": 24.4, "resistivity_times_mean_free_path_along_worst_axis_1e-16_ohm_m2": 31.6}, "structure": {"cell": {"a": 3.747, "c": 3.819}, "sites": [["Mn", "1a", 0, 0, 0], ["Ni", "2e", 0, 0.5, 0.5], ["Cu", "1c", 0.5, 0.5, 0], ["N", "1b", 0, 0, 0.5]], "relaxed_in": "r²SCAN", "starting_structure": "a calculated one from the Alexandria database"}, "ground_state": {"method": "r²SCAN", "program": "dft", "energy_above_hull_meV_per_atom": 56, "magnetic_order": "antiferromagnetic"}, "notes_on_the_results": {"notes": ["The plasma frequency is 2.33 eV in the ab plane and 2.19 along c, with a root mean square of 2.28. On their own k-mesh, these sums have 0.36 states per eV and atom at the Fermi level.", "The resistivity times λ is 24.4 × 10⁻¹⁶ Ω m² in the ab plane and 31.6 along c, with a harmonic mean of 26.4."]}, "run_times": {"this_property": ["r²SCAN single point with band energies, 9 runs (10 atoms, 784 k-points, spin-polarised): from 15 s (bands at 80 k-points) to 30 s (bands at 320 k-points) on 16 vCPUs (AMD EPYC), summing to 3.3 min.", "BoltzTraP2, band interpolation and Boltzmann transport, 4 runs (10 atoms, 12 bands): from 5 s (80 irreducible k-points) to 16 s (1,188 irreducible k-points) on 4 vCPUs (AMD EPYC), summing to 33 s.", "Together these used 55 vCPU-minutes."]}}